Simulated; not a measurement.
{"property": "binding energies and charge levels of a defect pair", "host": "4H-SiC", "formula": "SiC", "space_group": "P6_3mc", "defect": "As on a site of Si next to an interstitial F", "symbol": "As_Si–F_i", "method": "The defects' values and the gaps are calculated by DFT, and not measured. The main ones are the hybrid HSE06's, with r²SCAN's beside them where those were obtained. The program is the DFT code, a plane-wave PAW code, at 420 eV, with one mean-value k-point in each supercell. In every functional the cell is held at r²SCAN's lattice, and the host's sites and the distances between them are r²SCAN's. At each charge r²SCAN relaxed many starts in the small cell (sites, bonds made or broken, spins and random moves), and the best of those in the main cell. HSE06 then relaxed the best few at the charges that might be stable, with further starts where a carrier might settle on one atom. In the main cell the lowest states' energies add r²SCAN's change from that k-point to a 2×2×2 mesh. Charged cells have Kumagai and Oba's correction (Phys. Rev. B 89, 195205), by our own code, with the static permittivity. Band edges are the perfect crystal's in the same functional, a hybrid's from a coarse mesh plus r²SCAN's change to a fine one, and they aren't shifted to the measured gap. As a check of the size, r²SCAN's lowest structures were relaxed again in the large cell. There is no spin–orbit coupling, dispersion term or vibrational energy. Each run's spin is collinear and fixed. Open shells with no net spin were tried only on dangling bonds in a covalent crystal, or where some moments had turned over by themselves. Holes on separate anions were mostly tried only with parallel spins, so their net spin is undecided.", "known_error": "Against 60 measured levels of pairs, most of them in Si and none a deep one in an oxide, this method's HSE06 missed by 0.09 eV on average and by at most 0.42, so close levels or spins may be in the wrong order, and 14 of the 60 came out metastable or at or beyond a band's edge. Against 18 measured binding energies HSE06 missed by 0.21 eV on average and by at most 0.74, nearly always binding too strongly. Other functionals' values weren't checked against measurements. Levels in wide-gap oxides and nitrides are probably less sure, since they move with the share of exact exchange. The large cell moved about 95% of r²SCAN's levels and bindings by 0.09 eV or less, though it tends to move a layered host's further. Searching 61 defects again, with three times the random moves, found a lower state in HSE06 for 5 of them, by 0.2 to 0.5 eV, and at 7 of 183 stable charges.", "definitions": "The two parts are nearest neighbours of their kinds of site, and an interstitial lies beside its partner or on an atom beside it. A binding energy is the separate parts' energy less the pair's, so it's positive where they attract. At a fixed charge the parts share it in the cheapest way that their counted states allow, which may leave a hole (h⁺) or an electron (e⁻) to the crystal. At a given Fermi level each has its own stable charge, and electrons come and go at that level. A neutral defect is the lowest of its neutral state and its charged ones with their carriers given to the crystal, at the band's edge or self-trapped. Each charge has the lowest sites, shape and spin that were found for it, so a level may join states on unlike sites. Levels are thermodynamic. Stable charges, structures and unlabelled values are HSE06's. A level at or just beyond an edge is of a localised state, and may lie inside the real gap, above all where HSE06's is too narrow. Another functional's values are for the same charges, from its own valence band, and may lie outside its own gap. They're left out where no such state was obtained in it, or its lowest isn't counted. A state isn't counted if a carrier has over 30% of its weight spread on the far half of the atoms, so shallow, hydrogen-like levels are missing, and such a donor or acceptor shows as charged across the gap. Nor is one in which the host breaks down at an extreme charge, by joining its anions with more holes than the parts bring or by further atoms leaving their sites, though most that have a milder charge's shape do count, as do most pairs with v_O at +2. Such states weren't searched in full. A state's energy is its cell's less the perfect cell's, with its electrons exchanged at the valence band's top and no reservoir for its atoms. Its nearest atoms are in Å from its middle. An atom's moment is the spin in its share of the cell, which can be a neighbour's dangling bond's. A small v is a vacancy.", "notes_with_values_in_HSE06_unless_they_name_another_method": [], "band_gap_eV": {"HSE06": 3.14, "r2SCAN": 2.6}, "binding_energies": {"at_fixed_charge": [{"reaction": "As_Si(+1) + F_i(+1) → As_Si–F_i(+2)", "binding_eV": {"HSE06": -0.36, "r2SCAN": -0.34, "r2SCAN_in_the_large_cell": -0.34}}, {"reaction": "As_Si(+1) + F_i(-1) → As_Si–F_i(0)", "binding_eV": {"HSE06": 0.52, "r2SCAN": 0.52, "r2SCAN_in_the_large_cell": 0.52}}], "by_fermi_level_in_HSE06": [{"fermi_level": "the valence band's top", "reaction": "As_Si(+1) + F_i(+1) → As_Si–F_i(+2)", "binding_eV": {"HSE06": -0.36}}, {"fermi_level": "mid-gap", "reaction": "As_Si(+1) + F_i(-1) → As_Si–F_i(0)", "binding_eV": {"HSE06": 0.52}}, {"fermi_level": "the conduction band's bottom", "reaction": "As_Si(+1) + F_i(-1) → As_Si–F_i(0)", "binding_eV": {"HSE06": 0.52}}], "between_neutral_defects_in_HSE06": {"binding_eV": {"HSE06": 3.66}, "with_their_carriers_in_the_crystal": ["As_Si(+1)", "F_i(-1)"]}}, "stable_charges_in_HSE06": [2, 0], "charge_transition_levels": [{"transition": "(+2/0)", "above_valence_band_eV": {"HSE06": 0.5, "r2SCAN": 0.06, "r2SCAN_in_the_large_cell": 0.08}, "below_conduction_band_in_HSE06_eV": 2.64}], "parts_alone": {"As_Si": {"stable_charges_in_HSE06": [1], "charge_transition_levels": []}, "F_i": {"stable_charges_in_HSE06": [1, -1], "charge_transition_levels": [{"transition": "(+1/-1)", "above_valence_band_eV": {"HSE06": 0.94, "r2SCAN": 0.5, "r2SCAN_in_the_large_cell": 0.51}, "below_conduction_band_in_HSE06_eV": 2.2}]}}, "states": [{"method": "HSE06, with r²SCAN's change to the finer mesh in its energy", "charge": 2, "stable_for_fermi_levels_eV": [0.0, 0.5], "net_spin_μB": 0, "structure": "One F lies between the sites, with 1 C at 1.47 Å and 1 Si at 1.69 Å. One As lies on a 4-fold site of Si, with 4 C at 1.91 to 1.95 Å. Those two atoms are 2.88 Å apart. Of the host's other atoms, these have drawn apart: C–Si from 1.89 to 3.06 Å.", "energy_eV": {"HSE06": -5024.294}, "of_which_Kumagai_Oba_correction_eV": 0.898, "nearest_atoms": ["F 0.73 1.14 0.49", "As -0.73 -1.14 -0.49", "C 0.81 1.52 1.91", "Si 0.81 1.53 -1.15", "C -2.30 -0.25 -1.12", "C -0.73 -2.95 -1.10", "C 0.83 -0.34 -1.28", "C -0.72 -1.12 1.46", "Si -0.81 0.62 2.23", "Si 2.42 0.60 2.21", "C -0.77 2.43 -1.20"], "next_state_found": {"method": "HSE06, with r²SCAN's change to the finer mesh in its energy", "higher_by_eV": {"HSE06": 0.14}, "net_spin_μB": 0, "structure": "One As lies on a 4-fold site of Si, with 4 C at 1.89 to 1.92 Å. One F lies 0.99 Å from a 4-fold site of C, with 1 C at 1.43 Å and 1 Si at 1.72 Å. Those two atoms are 2.52 Å apart. Of the host's other atoms, these have drawn apart: Si–C from 1.89 to 3.07 Å."}}, {"method": "HSE06, with r²SCAN's change to the finer mesh in its energy", "charge": 0, "stable_for_fermi_levels_eV": [0.5, 3.14], "net_spin_μB": 0, "structure": "One As lies on a 4-fold site of Si, with 4 C at 1.92 to 1.95 Å. One F lies between the sites, with 3 Si at 1.87 to 1.89 Å and 6 C at 2.25 to 2.30 Å. Those two atoms are 2.57 Å apart.", "energy_eV": {"HSE06": -5023.287}, "of_which_Kumagai_Oba_correction_eV": 0, "nearest_atoms": ["As 0.00 0.88 0.94", "F 0.00 -0.88 -0.94", "Si 1.52 -0.03 -1.62", "Si -1.52 -0.03 -1.62", "Si 0.00 -2.66 -1.59", "C 0.00 0.88 2.86", "C 0.00 2.69 0.28", "C 1.63 0.01 0.34", "C -1.63 0.01 0.34", "C 0.00 -2.75 0.34", "C 0.00 0.96 -2.29", "C 1.61 -1.83 -2.28", "C -1.61 -1.83 -2.29", "Si -1.55 -1.82 0.94", "Si 1.55 -1.82 0.94"], "next_state_found": {"method": "HSE06, with r²SCAN's change to the finer mesh in its energy", "higher_by_eV": {"HSE06": 0.17}, "net_spin_μB": 0, "structure": "One As lies on a 4-fold site of Si, with 4 C at 1.91 to 1.98 Å and 1 F at 2.04 Å. One F lies between the sites, with 2 Si at 1.83 to 1.84 Å, 1 As at 2.04 Å and 6 C at 2.23 to 2.34 Å. Those two atoms are 2.04 Å apart."}}], "search": {"charges_tried": [-2, -1, 0, 1, 2, 3, 4], "r2SCAN_relaxations_in_the_small_cell": 426, "r2SCAN_relaxations_in_the_main_cell": 26, "HSE06_relaxations": 5}, "host_crystal": {"lattice": "relaxed in r²SCAN", "primitive_cell_Å": ["3.0775 0.0000 0.0000", "-1.5388 2.6652 0.0000", "0.0000 0.0000 10.0765"], "atoms_Å": ["Si 0.0000 0.0000 10.0762", "Si 0.0000 0.0000 5.0380", "Si 0.0000 1.7768 2.5194", "Si 1.5388 0.8884 7.5577", "C 0.0000 0.0000 1.8885", "C 0.0000 0.0000 6.9268", "C 0.0000 1.7768 4.4143", "C 1.5388 0.8884 9.4526"], "static_permittivity_in_r2SCAN_xx_yy_zz": [9.7, 9.7, 10.4], "supercells": {"small": {"atoms": 96, "nearest_image_Å": 10.7}, "main": {"atoms": 160, "nearest_image_Å": 12.3, "matrix": [[0, 4, 0], [2, -1, -1], [-5, -2, 0]], "k_point": [0.188, 0.145, 0.25]}, "large": {"atoms": 320, "nearest_image_Å": 15.9}}}, "run_times": ["search of many r²SCAN relaxations, four at a time, in the small cell, 11 runs (96 to 97 atoms): 611 to 1,334 s each on 16 vCPUs (AMD EPYC).", "r²SCAN relaxation, in the main cell, 27 runs: 26 to 116 s each on 8 vCPUs (AMD EPYC).", "HSE06 band edges, in the primitive cell (8 atoms): 8 s on 32 vCPUs (AMD EPYC).", "r²SCAN band edges, in the primitive cell, 2 runs (8 atoms): 6 to 10 s each on 32 vCPUs (AMD EPYC).", "HSE06 relaxation, in the main cell, 6 runs: 5 to 6 s each on one H100.", "r²SCAN single point, in the main cell on 2×2×2 k-points, 14 runs: 29 to 76 s each on 16 vCPUs (AMD EPYC).", "r²SCAN single point, in the main cell, 4 runs: 24 to 26 s each on 8 vCPUs (AMD EPYC).", "r²SCAN relaxation, in the large cell: 31 s on 32 vCPUs (AMD EPYC).", "r²SCAN relaxation, in the large cell, 2 runs: 4 to 5 s each on one H100."]}